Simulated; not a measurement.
{"material": "amorphous Si₄₈La₂₇Ta₂₀Al₅ oxide", "family": "silicate, aluminate and oxynitride glasses", "design": {"Al": 5, "Mg": 0, "Sr": 0, "La": 27, "Y": 0, "Sc": 0, "Ta": 20, "Ti": 0, "nitrogen": 0}, "nominal_atomic_percent": {"Si": 16.33, "La": 9.18, "Ta": 6.8, "Al": 1.7, "O": 65.99}, "method": "A learned potential (a NEP fitted to r²SCAN) cooled 16 melts of about 398 atoms from 3660 K at 7 K/ps in LAMMPS. Anions were kept from pairing in the melts, and any percentage of N in the name is of the anions. The densities and neighbours are the potential's, at 300 K, over the 16 that stayed amorphous. The mean coordination counts the anions around a cation, which lie within 2.4 Å of Al, 3.2 Å of La, 2.1 Å of Si and 2.6 Å of Ta. The neighbours are counted in the same way. The rest are means over small cells, which the potential quenched faster. r²SCAN in the DFT code relaxed the atoms without spin, in a cell whose volume the potential had set, and HSE06 was run on the result. A gap lies between a cell's highest filled and lowest empty levels at Γ, so tail and defect states count. The formation energy is from the elements' crystals and O₂ and N₂ molecules, with no correction. The quench is many orders of magnitude faster than any real melt's, and the glass has no hydrogen or pores, so a deposited film may be denser or lighter. This composition may crystallise or unmix when it is really melted.", "check_against_measurements": {"summary": "This method's density was compared with 56 measurements on bulk silicate, aluminate and oxynitride glasses, of which 23 were new after the potential's last refit. It was 4% low on average and 11% low at worst, in the only glass with Ta, and a change between two glasses was off by 3.7% (root mean square). Only one glass had Ti, and every one with nitrogen also had Mg, Sr, Sc, Y or La. The number density is the same quantity over the known mean mass, so it has the same errors. No deposited film was compared, and nor was any gap, formation energy or coordination number.", "properties": {"density": {"bar": "met", "least_change_taken_as_resolved": "8%"}, "number density": {"bar": "met", "least_change_taken_as_resolved": "8%"}}}, "density_g_per_cm3": {"mean": 4.601, "standard_error": 0.017}, "atoms_per_nm3": {"mean": 68.139, "standard_error": 0.204}, "mean_coordination": {"mean": 5.197, "standard_error": 0.012}, "formation_energy_ev_per_atom": {"mean": -3.17, "standard_error": 0.008}, "r2scan_gap_ev": {"mean": 4.375, "standard_error": 0.106}, "hse06_gap_ev": {"mean": 5.553, "standard_error": 0.106}, "each_glass_density_g_per_cm3": [4.52, 4.665, 4.638, 4.563, 4.662, 4.56, 4.598, 4.689, 4.496, 4.652, 4.729, 4.546, 4.632, 4.523, 4.544, 4.605], "neighbours": {"Al": {"O": {"number": 4.213, "distance_angstrom": 1.787}}, "La": {"O": {"number": 7.205, "distance_angstrom": 2.577}}, "Si": {"O": {"number": 4.002, "distance_angstrom": 1.631}}, "Ta": {"O": {"number": 5.6, "distance_angstrom": 1.991}}}, "small_cells": {"asked": 6, "relaxed": 6, "with_hse06": 6, "whose_relaxation_ended_early": 0, "with_crystalline_order": 0}, "run_times": ["a learned potential's quench at 7 K/ps in LAMMPS, 4 melts to a run, 4 runs (397 atoms): 3,616 to 3,675 s each on 4 vCPUs (AMD EPYC).", "a learned potential's quench of 6 small cells in LAMMPS (80 atoms): 272 s on 4 vCPUs (AMD EPYC).", "r²SCAN relaxation, 6 runs (79 to 80 atoms): 74 to 108 s each on 16 vCPUs (AMD EPYC).", "r²SCAN single point, 6 runs (79 to 80 atoms): 10 to 20 s each on 16 vCPUs (AMD EPYC, Intel Xeon).", "HSE06 single point, 6 runs (79 to 80 atoms): 22 to 63 s each on 16 vCPUs (AMD EPYC, Intel Xeon)."]}